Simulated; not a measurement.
{"reaction": "[Cd(C₂H₃O₂)(H₂O)₅]⁺ ⇌ [Cd(C₂H₃O₂)(OH)(H₂O)₃] + H₂O + H⁺", "what": "Loss of a proton from Cd(II) with 1 × acetate, at a net charge of +1", "ligand": {"name": "acetate", "as_a_neutral_molecule": "C₂H₄O₂", "SMILES_without_its_movable_protons,_and_with_its_donors_numbered": "[O-:1]C(C)=[O:2]"}, "about": "An equilibrium in water at 25 °C and infinite dilution, of the sort that decides what wet etches, cleans and polishes dissolve and keep in solution. A complex here has one central atom, and is given in its lowest form found, with whatever number of bound waters that has. Ions and ligands are crossed to fill series, so many of these species would really precipitate, polymerise or react further, or form too slowly to be seen, and none of that is considered.", "series": ["Loss of a proton from M(II) with 1 × acetate, at a net charge of +1", "Loss of a proton from Cd(II) with 1 × L, at a net charge of +1", "Loss of a proton from Cd(II) with n × acetate, at a net charge of +2 − n", "Loss of a proton from Cd(II) with 1 × acetate, at a net charge of q"], "method": {"solvent": "There are two models of the water, both inside a continuum. The fuller one gives each solute 12 explicit outer waters, beyond any that are bound to its centre. The other has no outer waters. The continuum has no hydrogen bonds, and hydrates small or highly charged ions too weakly, so without outer waters a reaction that neutralises charge is often too favourable by many powers of ten.", "structures": "The learned potential OrbMol-v2, with a cheap continuum and corrections from DFT, searched the number of bound waters, the donors, the protons' places, the shape and the conformation. The lowest forms were then relaxed in B3LYP-D4 by PySCF, in C-PCM water with SMD's radii, with def2-SVP on H to F, def2-TZVP on heavier atoms (less the main groups' f functions), and diffuse functions on N, chalcogens and halogens. They were ranked by their free energy in ωB97M-V, the main method, less 8 kJ/mol for each bound water, which is our estimate of its gain from outer waters. The lowest was given outer waters, as were any close second and any likely form with one or two more bound waters, which may last only among outer ones. The lowest of those was then taken, by that method and the potential's vibrations, or by DFT's own where those were in doubt. It's used in every method. The model with no outer waters uses the form from which that cluster was begun, which needn't be its own lowest. Except under its clusters, a species is described below as it is with no outer waters.", "outer_waters": "The learned potential searched about 250 arrangements of the outer waters on that form, and B3LYP-D4 relaxed the whole of the likeliest cluster in which the solute keeps its protons and ligands. Its vibrations are from one-sided differences of DFT's forces, less the potential's estimate of their anharmonic error. A solute X has the chemical potential of X(H₂O)₁₂, less that of (H₂O)₁₂ at a twelfth of the liquid's concentration. One minimum so stands for the liquid's many arrangements. Bound waters may come off as it relaxes, which leaves more than 12 outer ones, and those further ones are subtracted at water's own chemical potential. The solute's conformation isn't searched again among the waters, so it may keep an inner hydrogen bond that they would really open. A free ligand, or an ion with only water's ligands, usually has the mean of two or three independent searches. Any CCSD(T) value with outer waters is ωB97M-V's, plus what CCSD(T) changes in the reaction without them, in which each proton is for this counted as H₃O⁺ less H₂O. There is none if a species has another form among the waters.", "free_energies": "All methods share the terms for nuclear motion: a rigid rotor with B3LYP-D4's unscaled harmonic vibrations, from differences of its forces, with Grimme's free-rotor entropy for modes under about 100 cm⁻¹. Small imaginary wavenumbers, which waters' nearly free turns often give, count as real. The terms include the spin's multiplicity and the symmetry number, which for a complex and its clusters is that of its donors on the nearest ideal polyhedron, halved if it's chiral and its ligand isn't. A linear complex has the whole molecule's, if that is larger. Other forms, conformers and orbital degeneracy aren't counted. Solutes are at 1 mol/L, and water is the pure liquid.", "energies": "Final energies are single points by PySCF, in the def2-TZVPD basis with density fitting, in SMD's continuum of water at 25 °C, with SMD18's radii for Br and I and at least 2 Å for each metal. Elements past Kr have def2's scalar-relativistic core potentials, and there is no other relativity, no spin–orbit coupling and no counterpoise correction. The second continuum is C-PCM, with 1.2 times the van der Waals radii (1.32 Å for H, and at least 2.4 Å for metals) and no surface tensions. The values in a vacuum are on the same structures. There most ions with two or more negative charges don't bind their last electrons, which only the basis holds in. CCSD(T) is a composite estimate of its basis limit in a vacuum, with ωB97M-V's solvation energy added: Hartree–Fock in quadruple zeta, MP2's correlation extrapolated from triple and quadruple zeta (both by PySCF), and Psi4's DLPNO-CCSD(T) less its local MP2 in triple zeta, with its normal cut-offs, but for a tight one on pairs and looser ones on triples. The bases are jun-cc-pV(n+d)Z for H, B to F and Al to Cl, cc-pwCVnZ for the d block, and aug-cc-pwCVnZ less its highest diffuse shell for the heavier p block, with core potentials from Cu on. The d block's outer cores and the heavier p block's d shells are correlated, and other cores are frozen. On 14 small reactions of ours, the local approximation was 0.014 eV (0.6% of their mean size) from canonical CCSD(T) on average, and at most 0.04 eV (3%), and bound every complex a little too weakly.", "water": "With outer waters, a water molecule's chemical potential is the step from (H₂O)₁₂ to (H₂O)₁₃, by the means of about 16 searches of each. Without them, it's that of one molecule in the continuum, at 55.34 mol/L.", "protons": "With outer waters, the proton's chemical potential is calculated, as the step from (H₂O)₁₂ to H⁺(H₂O)₁₂. Without them it isn't calculated: its hydration free energy is −1112.5 kJ/mol, which Tissandier and colleagues derived from measurements (as given by Kelly, Cramer and Truhlar, J. Phys. Chem. B 111, 408).", "properties": "Charges, spins and Wiberg's bond orders are of ωB97M-V's orbitals in SMD, in intrinsic atomic orbitals that are built on the free atoms' Hartree–Fock orbitals. The frontier levels are that calculation's too, where the lowest empty one is often a diffuse state, and the dipole is about the centre of mass.", "tests": "Of 464 species that were searched again with twice the starts, 13 came out over 14 kJ/mol lower with outer waters, which is 2.5 powers of ten in a constant, and 13 as much higher. The largest fall was 25 kJ/mol. Of 925 searches of outer waters on ions that had several, 1 ended over 25 kJ/mol above their middle one, or the lower of two. Such a stray is left out, but wouldn't be noticed in a complex with a ligand, which nearly always has only one. In 189 reactions with no outer waters, ωB97M-V/def2-QZVPPD was 2.9 kJ/mol from the main method on average (4.2% of their free energies' mean size). In 189 reactions with no outer waters, ωB97M-V by Psi4 was 0.9 kJ/mol from the main method on average (1.3% of their free energies' mean size).", "runs": "The runs below include those on rival forms, whose warnings needn't apply to the forms that are used."}, "results": [{"model": "with 12 outer waters", "equation": "[Cd(C₂H₃O₂)(H₂O)₅]⁺ ⇌ [Cd(C₂H₃O₂)(OH)(H₂O)₃] + H₂O + H⁺", "known_error": "Against 183 pKa values of complexes and oxoacids that were measured, or follow from measured constants, ωB97M-V's values with 12 outer waters were 1.6 powers of ten off on average (26% of their mean size), with a mean error of −0.3. The other methods' average misses were: PBE0-D3(BJ) 2.2, r²SCAN-D4 2.6, CCSD(T) 2.1 (on 81). Between like-charged cases that differ only in the ion or the ligand, the 1548 changes were off by 55% of their measured mean size, and 90% of the 1221 of a power of ten or more had the right sign. Within one oxidation state, the 563 changes were off by 80% of their measured mean size, and 85% of the 362 of a power of ten or more had the right sign. The check of ωB97M-V, whose marks were 2 powers of ten, 50% and 85%, was missed. For the 50 with this case's charges, the mean error was −0.1, with a standard deviation of 2.5. For the 7 with this ion, the mean error was −0.4, with a standard deviation of 1.8. Too few have this ligand to give an error for those.", "scatter": "Independent searches of one solute's outer waters scatter by about 6 kJ/mol, which here is a standard deviation of about 1.4 in the value.", "pKa": {"ωB97M-V": 9.3, "PBE0-D3(BJ)": 7.2, "r²SCAN-D4": 6.9}, "agreement": "The 3 methods agree in sign, and span 2.4, or 26% of ωB97M-V's value. They share the structures and the model of the water, whose errors aren't in that spread."}, {"model": "with no outer waters", "equation": "[Cd(C₂H₃O₂)(H₂O)₆]⁺ ⇌ [Cd(C₂H₃O₂)(OH)(H₂O)₃] + 2 H₂O + H⁺", "known_error": "Against 184 pKa values of complexes and oxoacids that were measured, or follow from measured constants, ωB97M-V's values with no outer waters were 3.7 powers of ten off on average (61% of their mean size), with a mean error of −1.6. The other methods' average misses were: PBE0-D3(BJ) 3.7, r²SCAN-D4 3.6, LC-ωPBE-D3(BJ) 3.8, CCSD(T) 4.3 (on 98). Between like-charged cases that differ only in the ion or the ligand, the 1583 changes were off by 91% of their measured mean size, and 87% of the 1256 of a power of ten or more had the right sign. Within one oxidation state, the 564 changes were off by 118% of their measured mean size, and 85% of the 363 of a power of ten or more had the right sign. The check of ωB97M-V, whose marks were 2 powers of ten, 50% and 85%, was missed. For the 50 with this case's charges, the mean error was −2.6, with a standard deviation of 3.1. For the 7 with this ion, the mean error was +0.0, with a standard deviation of 1.5. Too few have this ligand to give an error for those.", "pKa": {"ωB97M-V": 6.9, "PBE0-D3(BJ)": 8.0, "r²SCAN-D4": 8.8, "LC-ωPBE-D3(BJ)": 7.6, "CCSD(T)": 6.7}, "agreement": "The 5 methods agree in sign, and span 2.1, or 30% of ωB97M-V's value. They share the structures and the model of the water, whose errors aren't in that spread.", "in_another_continuum": {"ωB97M-V in C-PCM": 8.1}}], "free_energy's_parts_kJ_per_mol": {"ωB97M-V energy in a vacuum": 1096.2, "ωB97M-V SMD solvation": 169.5, "the protons' cited hydration": -1112.5, "B3LYP-D4 nuclear motion, with spin and symmetry": -113.7, "total with no outer waters": 39.4, "ωB97M-V change to the model with outer waters": 13.9, "total with 12 outer waters": 53.3}, "species": [{"species": "[Cd(C₂H₃O₂)(H₂O)₆]⁺", "spin": "singlet", "coordination_number": 7, "shape": "pentagonal bipyramidal", "opposite_each_other": ["H₂O and carboxyl O of C₂H₃O₂"], "bonds_to_the_centre": [{"donor": "carboxyl O of C₂H₃O₂", "B3LYP-D4_lengths_Å": [2.249], "ωB97M-V_bond_orders": [0.15]}, {"donor": "H₂O", "B3LYP-D4_lengths_Å": [2.331, 2.409, 2.419, 2.426, 2.539, 2.54], "ωB97M-V_bond_orders": [0.11, 0.08, 0.08, 0.08, 0.07, 0.07]}], "ωB97M-V_charges_e": {"Cd": 1.58, "C₂H₃O₂": -0.77, "H₂O, on average": 0.03}, "most_positive_proton": {"on": "O", "ωB97M-V_charge_e": 0.432, "B3LYP-D4_bond_length_Å": 0.972}, "ωB97M-V_levels_eV": {"highest filled": -10.295, "lowest empty": 0.337}, "ωB97M-V_dipole_D": 15.74, "ωB97M-V_SMD_solvation_energy_kJ_per_mol": -374.0, "CCSD_T1_diagnostic": 0.0124, "B3LYP-D4_zero_point_energy_kJ_per_mol": 512.4, "symmetry_number": 5, "searched": {"relaxations by the learned potential": 528, "constitutions ranked by DFT": 45, "forms that DFT began to relax": 14}, "other_forms": [{"form": "[Cd(C₂H₃O₂)(H₂O)₅]⁺", "spin": "singlet", "shape": "octahedral", "donors": {"carboxyl O of C₂H₃O₂": 1, "H₂O": 5}, "free_energy_above_it_with_no_outer_waters_kJ_per_mol": {"ωB97M-V": -12.8, "PBE0-D3(BJ)": -16.1, "r²SCAN-D4": -10.5, "LC-ωPBE-D3(BJ)": -18.8}}, {"form": "[Cd(C₂H₃O₂)(H₂O)₄]⁺", "spin": "singlet", "shape": "octahedral", "donors": {"carboxyl O of C₂H₃O₂": 2, "H₂O": 4}, "free_energy_above_it_with_no_outer_waters_kJ_per_mol": {"ωB97M-V": -18.1, "PBE0-D3(BJ)": -20.7, "r²SCAN-D4": -12.2, "LC-ωPBE-D3(BJ)": -27.4}}], "B3LYP-D4_harmonic_wavenumbers_cm⁻¹": "14i 23 32 35 55 58 75 83 85 87 98 102 106 120 129 146 153 156 177 181 190 209 234 240 256 284 343 361 367 394 398 418 420 454 477 498 509 512 525 616 666 687 884 956 1021 1045 1343 1395 1423 1460 1532 1561 1562 1575 1577 1594 1609 3042 3126 3162 3448 3485 3729 3733 3747 3760 3811 3813 3821 3822 3823 3838", "B3LYP-D4_atoms_Å": "Cd 0.000 0.000 0.000; O 0.527 -2.083 0.665; C 0.014 -2.676 1.671; C 0.510 -4.070 1.990; O -0.860 -2.156 2.421; H -0.330 -4.710 2.296; H 1.042 -4.516 1.140; H 1.202 -4.000 2.845; O 2.047 1.004 0.830; O -0.680 2.183 -0.452; O -1.314 -0.609 -1.938; O 1.587 -0.249 -1.795; O -2.369 -0.628 0.666; O -0.175 0.525 2.478; H 2.350 0.344 -1.708; H -0.562 2.765 0.317; H 1.749 1.225 1.729; H -1.393 0.092 -2.604; H -2.065 -1.219 1.393; H -0.480 -0.386 2.695; H 2.261 1.853 0.413; H -0.934 1.099 2.666; H 1.215 -0.055 -2.670; H -2.194 -0.676 -1.528; H -1.626 2.234 -0.665; H -2.815 0.111 1.108", "forms_compared_with_outer_waters": {"about": "Each is from its own search, and as DFT left it. Their free energies are by ωB97M-V and the learned potential's vibrations, and are unsure by about 10 kJ/mol. ", "forms": [{"form": "[Cd(C₂H₃O₂)(H₂O)₅]⁺", "spin": "singlet", "shape": "octahedral", "donors": {"carboxyl O of C₂H₃O₂": 1, "H₂O": 5}, "free_energy_kJ_per_mol": 0}, {"form": "[Cd(C₂H₃O₂)(H₂O)₄]⁺", "spin": "singlet", "shape": "octahedral", "donors": {"carboxyl O of C₂H₃O₂": 2, "H₂O": 4}, "free_energy_kJ_per_mol": 8}, {"form": "[Cd(C₂H₃O₂)(H₂O)₆]⁺", "spin": "singlet", "shape": "capped octahedral", "donors": {"carboxyl O of C₂H₃O₂": 1, "H₂O": 6}, "free_energy_kJ_per_mol": 25}]}, "its_clusters_with_outer_waters": [{"its_form_in_this_cluster": {"form": "[Cd(C₂H₃O₂)(H₂O)₅]⁺", "spin": "singlet", "shape": "octahedral", "donors": {"carboxyl O of C₂H₃O₂": 1, "H₂O": 5}}, "hydrogen_bonds_given_to_the_outer_waters": 9, "hydrogen_bonds_taken_from_them": 5, "ωB97M-V_charge_on_them_e": 0.3, "B3LYP-D4_bonds_to_the_centre_Å": {"carboxyl O of C₂H₃O₂": [2.317], "H₂O": [2.348, 2.348, 2.35, 2.351, 2.382]}, "ωB97M-V_chemical_potential_less_that_with_no_outer_waters_kJ_per_mol": -20.7}], "the_first_cluster's_B3LYP-D4_atoms_Å": "Cd 0.000 0.000 0.000; O 0.460 -2.168 0.674; C -0.008 -2.879 1.625; C 0.475 -4.309 1.711; O -0.832 -2.446 2.476; H 0.243 -4.833 0.771; H 1.570 -4.317 1.822; H 0.013 -4.840 2.553; O 1.783 1.082 1.079; O -1.025 2.045 -0.535; O -1.245 -0.812 -1.822; O 1.740 -0.225 -1.611; O -3.645 -2.313 1.914; O -1.193 0.124 2.019; H 1.995 -1.180 -1.592; H -0.830 2.737 0.147; H 1.439 1.443 1.925; H -0.856 -0.410 -2.634; H -2.697 -2.431 2.125; H -1.103 -0.829 2.305; H 1.983 1.881 0.529; H -2.170 0.298 1.952; H 1.342 -0.077 -2.497; H -2.222 -0.661 -1.877; H -2.011 1.953 -0.579; H -3.774 -1.338 1.902; O -3.849 0.472 1.844; H -4.221 1.028 2.567; H -3.935 0.987 1.008; O -0.200 3.893 1.283; H -0.066 3.362 2.105; H -0.727 4.666 1.536; O 0.267 2.032 3.203; H -0.354 1.302 2.945; H 0.328 2.028 4.170; O 2.215 -2.901 -1.215; H 1.556 -2.782 -0.482; H 1.765 -3.453 -1.872; O 0.179 0.433 -3.797; H 0.241 1.399 -3.593; H 0.270 0.335 -4.756; O -3.975 -3.051 -0.711; H -3.086 -3.341 -1.021; H -3.852 -2.824 0.245; O -4.815 1.956 3.960; H -5.780 1.920 4.055; H -4.614 2.903 3.892; O 0.394 2.890 -2.677; H -0.241 2.643 -1.956; H 0.032 3.693 -3.083; O 2.041 3.424 -0.363; H 1.312 3.785 0.185; H 1.623 3.277 -1.237; O -3.965 -0.668 -1.925; H -4.349 -0.753 -2.810; H -4.075 -1.558 -1.480; O -1.411 -3.567 -1.739; H -0.796 -3.904 -1.070; H -1.224 -2.600 -1.784; O -3.717 1.672 -0.614; H -3.907 0.864 -1.155; H -4.306 2.367 -0.942"}, {"species": "[Cd(C₂H₃O₂)(OH)(H₂O)₃]", "spin": "singlet", "coordination_number": 5, "shape": "distorted trigonal bipyramidal", "opposite_each_other": ["H₂O and H₂O"], "bonds_to_the_centre": [{"donor": "carboxyl O of C₂H₃O₂", "B3LYP-D4_lengths_Å": [2.224], "ωB97M-V_bond_orders": [0.16]}, {"donor": "OH", "B3LYP-D4_lengths_Å": [2.122], "ωB97M-V_bond_orders": [0.27]}, {"donor": "H₂O", "B3LYP-D4_lengths_Å": [2.364, 2.39, 2.439], "ωB97M-V_bond_orders": [0.09, 0.09, 0.07]}], "ωB97M-V_charges_e": {"Cd": 1.55, "C₂H₃O₂": -0.78, "H₂O, on average": 0.02, "OH": -0.82}, "most_positive_proton": {"on": "O", "ωB97M-V_charge_e": 0.43, "B3LYP-D4_bond_length_Å": 0.971}, "ωB97M-V_levels_eV": {"highest filled": -10.086, "lowest empty": 0.488}, "ωB97M-V_dipole_D": 8.07, "ωB97M-V_SMD_solvation_energy_kJ_per_mol": -143.0, "CCSD_T1_diagnostic": 0.014, "B3LYP-D4_zero_point_energy_kJ_per_mol": 350.9, "symmetry_number": 1, "searched": {"relaxations by the learned potential": 176, "constitutions ranked by DFT": 20, "forms that DFT began to relax": 9}, "other_forms": [{"form": "[Cd(C₂H₃O₂)(OH)(H₂O)₂]", "spin": "singlet", "shape": "trigonal bipyramidal", "donors": {"carboxyl O of C₂H₃O₂": 2, "H₂O": 2, "OH": 1}, "free_energy_above_it_with_no_outer_waters_kJ_per_mol": {"ωB97M-V": -7.2, "PBE0-D3(BJ)": -5.2, "r²SCAN-D4": -3.7, "LC-ωPBE-D3(BJ)": -8.7}}, {"form": "[Cd(C₂H₃O₂)(OH)(H₂O)]", "spin": "singlet", "shape": "tetrahedral", "donors": {"carboxyl O of C₂H₃O₂": 2, "H₂O": 1, "OH": 1}, "free_energy_above_it_with_no_outer_waters_kJ_per_mol": {"ωB97M-V": -0.6, "PBE0-D3(BJ)": -1.9, "r²SCAN-D4": 4.9, "LC-ωPBE-D3(BJ)": -5.4}}], "B3LYP-D4_harmonic_wavenumbers_cm⁻¹": "26 28 42 47 65 67 70 86 92 95 98 115 125 178 209 236 251 269 356 399 412 431 435 492 510 514 618 660 691 908 975 1023 1046 1340 1405 1427 1437 1549 1574 1576 1591 3044 3091 3125 3161 3754 3755 3804 3805 3830 3832", "B3LYP-D4_atoms_Å": "Cd 0.000 0.000 0.000; O -0.459 0.382 -2.143; C 0.087 -0.161 -3.164; C -0.413 0.310 -4.514; O 0.986 -1.038 -3.106; H 0.122 -0.181 -5.337; H -0.291 1.402 -4.590; H -1.491 0.096 -4.596; O 1.922 1.346 0.291; O -0.795 -0.978 1.708; O 1.597 -1.666 -0.624; O -1.131 2.137 0.323; H 1.773 2.251 -0.028; H 2.669 1.013 -0.233; H -1.541 -0.451 2.032; H 1.276 -2.554 -0.406; H 1.435 -1.547 -1.607; H -1.784 2.085 1.040; H -1.648 2.357 -0.469", "forms_compared_with_outer_waters": {"about": "Each is from its own search, and as DFT left it. Their free energies are by ωB97M-V and the learned potential's vibrations, and are unsure by about 10 kJ/mol. ", "forms": [{"form": "[Cd(C₂H₃O₂)(OH)(H₂O)₃]", "spin": "singlet", "shape": "octahedral", "donors": {"carboxyl O of C₂H₃O₂": 2, "H₂O": 3, "OH": 1}, "free_energy_kJ_per_mol": 0}, {"form": "[Cd(C₂H₃O₂)(OH)(H₂O)₄]", "spin": "singlet", "shape": "octahedral", "donors": {"carboxyl O of C₂H₃O₂": 1, "H₂O": 4, "OH": 1}, "free_energy_kJ_per_mol": 1}, {"form": "[Cd(C₂H₃O₂)(OH)(H₂O)₂]", "spin": "singlet", "shape": "trigonal bipyramidal", "donors": {"carboxyl O of C₂H₃O₂": 2, "H₂O": 2, "OH": 1}, "free_energy_kJ_per_mol": 3}]}, "its_clusters_with_outer_waters": [{"its_form_in_this_cluster": {"form": "[Cd(C₂H₃O₂)(OH)(H₂O)₃]", "spin": "singlet", "shape": "octahedral", "donors": {"carboxyl O of C₂H₃O₂": 2, "H₂O": 3, "OH": 1}}, "hydrogen_bonds_given_to_the_outer_waters": 7, "hydrogen_bonds_taken_from_them": 6, "ωB97M-V_charge_on_them_e": -0.04, "B3LYP-D4_bonds_to_the_centre_Å": {"carboxyl O of C₂H₃O₂": [2.361, 2.486], "OH": [2.186], "H₂O": [2.339, 2.36, 2.452]}, "ωB97M-V_chemical_potential_less_that_with_no_outer_waters_kJ_per_mol": -31.9}], "the_first_cluster's_B3LYP-D4_atoms_Å": "Cd 0.000 0.000 0.000; O 0.189 1.397 -1.893; C -0.605 0.725 -2.627; C -0.842 1.157 -4.050; O -1.159 -0.320 -2.176; H -0.058 0.697 -4.674; H -0.759 2.247 -4.150; H -1.818 0.808 -4.411; O 1.188 1.577 1.255; O -0.868 -1.697 1.071; O 2.052 -1.006 -0.586; O -1.862 1.329 0.882; H 0.712 1.632 2.115; H 2.086 1.205 1.442; H -1.833 -1.569 1.018; H 2.172 -1.884 -0.147; H 2.112 -1.175 -1.564; H -1.568 1.474 1.809; H -1.969 2.229 0.475; O 2.707 -1.770 3.053; H 2.629 -2.431 2.321; H 3.250 -2.194 3.734; O -0.567 1.375 3.346; H -0.371 0.413 3.540; H -0.663 1.821 4.200; O 3.588 0.289 1.393; H 3.272 -0.127 0.563; H 3.395 -0.397 2.072; O 2.362 -3.321 0.833; H 3.002 -3.987 0.541; H 1.461 -3.741 0.758; O 0.110 4.091 -1.758; H 0.232 3.116 -1.879; H 0.861 4.373 -1.214; O 2.115 -1.445 -3.250; H 2.812 -2.055 -3.534; H 1.260 -1.918 -3.433; O -0.341 -2.554 -3.606; H -0.436 -3.350 -3.028; H -0.778 -1.823 -3.116; O -0.035 -1.239 3.536; H -0.380 -1.447 2.612; H 0.931 -1.400 3.470; O -0.177 -4.083 0.557; H -0.515 -3.125 0.765; H -0.559 -4.662 1.232; O -0.546 -4.808 -2.031; H -1.425 -5.207 -2.109; H -0.456 -4.567 -1.073; O -2.178 3.752 -0.289; H -2.280 4.472 0.352; H -1.348 3.964 -0.789; O -3.653 -0.741 0.707; H -3.118 0.084 0.785; H -4.222 -0.746 1.490"}], "run_times": ["a search by a learned potential (OrbMol-v2, with a cheap continuum), with single points by B3LYP-D4 in C-PCM water in PySCF, 2 runs (3 to 23 atoms): 18 to 566 s each on 8 vCPUs (AMD EPYC).", "relaxation of the likeliest forms by B3LYP-D4 in C-PCM water, in PySCF, 6 runs (16 to 26 atoms): 201 to 1,688 s each on 8 vCPUs (AMD EPYC, Intel Xeon).", "a search by a learned potential (OrbMol-v2, with a cheap continuum), with single points and forces by B3LYP-D4 in C-PCM water in PySCF, 3 runs (25 to 26 atoms): 631 to 666 s each on 8 vCPUs (AMD EPYC).", "relaxation of the likeliest forms by B3LYP-D4 in C-PCM water, in PySCF (3 atoms): 17 s on 4 vCPUs (AMD EPYC).", "vibrations by B3LYP-D4 in C-PCM water, in PySCF, 2 runs (3 to 13 atoms): 5 to 376 s each on 4 vCPUs (AMD EPYC).", "def2-TZVPD single points in PySCF, in four functionals in SMD water, and in ωB97M-V also in C-PCM and a vacuum, 14 runs (3 to 26 atoms): 11 to 955 s each on 4 vCPUs (AMD EPYC, Intel Xeon).", "vibrations by B3LYP-D4 in C-PCM water, in PySCF, 7 runs (16 to 26 atoms): 174 to 1,008 s each on 16 vCPUs (AMD EPYC, Intel Xeon).", "a search for forms with more bound waters by a learned potential (OrbMol-v2, with a cheap continuum), with single points by B3LYP-D4 in C-PCM water in PySCF, 2 runs (25 to 26 atoms): 116 to 118 s each on 8 vCPUs (AMD EPYC).", "a search of outer waters by a learned potential (OrbMol-v2, with a cheap continuum), 7 runs (52 to 62 atoms): 667 to 1,443 s each on 32 vCPUs (AMD EPYC, Intel Xeon).", "relaxation with outer waters by B3LYP-D4 in C-PCM water, in PySCF, 7 runs (52 to 62 atoms): 672 to 1,482 s each on 16 vCPUs (AMD EPYC, Intel Xeon).", "def2-TZVPD single points in PySCF, in three functionals in SMD water, 6 runs (55 to 62 atoms): 636 to 1,111 s each on 32 vCPUs (AMD EPYC).", "vibrations with outer waters by B3LYP-D4 in C-PCM water, in PySCF, 5 runs (55 to 62 atoms): 2,309 to 3,855 s each on 32 vCPUs (AMD EPYC, Intel Xeon).", "def2-TZVPD single points in PySCF, in three functionals in SMD water (52 atoms): 1,077 s on 16 vCPUs (Intel Xeon)."]}